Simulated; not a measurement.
{"fragment": "PH3", "formula": "PH3", "face": "NiAl(100)", "about": "Part of a network of reactions for the thermal atomic layer deposition of NiAl on itself. The slab was cut from the crystal at rev-vdW-DF2's lattice (a = 2.881 Å), and is 8.6 Å thick, with its lowest 57% of atoms held and Al outermost. In rev-vdW-DF2 its surface energy is 26% above that of the lowest face that was tried, (110), at chemical potentials midway between those of the film's equilibria with its two neighbouring solids. In rev-vdW-DF2's tests of this slab with Cl, CO and an adatom, a finer k-mesh than the energies' moved an energy of adsorption by up to 0.02 eV (1.4%), a wider cell (where the site was the same) by 0.007 eV (0.4%), and more held layers by 0.03 eV (1.9%), where the percentages are of those energies' mean size.", "method": "Plane-wave PAW DFT. rev-vdW-DF2 made the structures and vibrations, from starts that learned potentials proposed, and r²SCAN+rVV10, optB88-vdW and RPBE are single points on those structures. optB88-vdW is close kin to rev-vdW-DF2, so their agreement shows little, and RPBE has no dispersion, so it binds large fragments too weakly. A star marks what is adsorbed. Each fragment is alone in its cell on a clean face, where a film that grows is crowded and rough. Energies are electronic, with no zero-point energy unless they say so. The slab is Al48Ni36, with its lowest 48 atoms held, in a cell of 1.00 nm² by 25 Å, with a dipole correction. Its k-mesh is 2×2 shifted for structures and 3×3 shifted for energies, which are extrapolated from a Gaussian smearing of 0.2 eV. Each energy had a search for lower electronic states. rev-vdW-DF2's also tested for a magnet, and the other methods have spin only where it found one. Free molecules and solids were relaxed in rev-vdW-DF2 too, in cells and meshes of their own, and each method has one cutoff for them and the slab. Atoms count as bonded within 1.22 times the sum of their covalent radii plus 0.1 Å, and hollows of different stacking aren't told apart. Wavenumbers are with the slab held still, so by the reduced mass the stretch of a bond to one of its atoms is too low, by up to about half where that atom is much the lighter.", "search": "The learned potential PET-MAD relaxed 32 starts, which were made by docking it at random sites. It then tried 16 changes to the lowest. Another learned potential relaxed 96 more starts. DFT relaxed 3 of the proposed structures.", "known_errors": ["Against 9 binding energies of H, O and small molecules on Ru, Rh and Ir, derived from measurements, the mean absolute error was 0.33 eV (29% of the mean size) in rev-vdW-DF2, 0.49 (43%) in r²SCAN+rVV10, 0.33 (29%) in optB88-vdW and 0.29 (25%) in RPBE. In rev-vdW-DF2, all of them were too strong. RPBE's error is mostly that of NH₃ and two alkanes, which it binds too weakly or not at all. In rev-vdW-DF2, 7 differences between them of over 0.2 eV (0.61 on average) were 25% off, and 100% had the right sign. So rev-vdW-DF2 missed our pass mark (0.2 eV and 25%, with differences under 50% off and 85% right in sign). Trends between faces are barely tested. No measured case had a halogen, a precursor or a large ligand, or was on Mo or a compound.", "A random 75 early fragments were searched again, about three times as hard and from another seed. In rev-vdW-DF2 that found a state over 0.1 eV lower (3% of a mean formation energy) in 6 of them, by at most 0.8 eV. The larger ones among them had had about 50 to 65 starts on PET-MAD, where later ones have 112."], "first_starts_that_became_something_else_on_PET-MAD": {"PH2* + H*": 5}, "adsorption_energy_eV": {"reaction": "PH3(g) → PH3*", "rev-vdW-DF2": -0.88, "r²SCAN+rVV10": -0.96, "optB88-vdW": -0.88, "RPBE": -0.47, "range": "0.49 eV, 61% of their mean size (0.08 eV without RPBE)", "signs": "agree"}, "desorption": {"about": "Whole, by detailed balance with an ideal gas, assuming that every collision sticks with no barrier, on 15 sites a nm². It may react sooner. The adsorbate's atoms vibrate harmonically on a rigid slab, with imaginary modes and those under 50 cm⁻¹ raised to that, which understates the entropy of what is loosely bound.", "°C": [200, 300, 400], "rev-vdW-DF2_zero_point_change_on_adsorbing_eV": 0.06, "free_energy_of_adsorption_at_10_Pa_eV": {"rev-vdW-DF2": [0.24, 0.45, 0.67], "r²SCAN+rVV10": [0.15, 0.37, 0.59], "optB88-vdW": [0.24, 0.45, 0.67], "RPBE": [0.65, 0.87, 1.08]}, "log10_rate_constant_per_s": {"rev-vdW-DF2": [6.7, 8.1, 9.1], "r²SCAN+rVV10": [5.8, 7.4, 8.5], "optB88-vdW": [6.7, 8.1, 9.1], "RPBE": [11.1, 11.7, 12.2], "range": [5.3, 4.3, 3.7], "range_without_RPBE": [0.9, 0.7, 0.6]}}, "in_rev-vdW-DF2": {"bonded": "P to 1 Al", "bonds_to_the_slab_Å": {"P1–Al(s)": [2.44]}, "own_bonds_Å": {"P1–H2": 1.43, "P1–H3": 1.42, "P1–H4": 1.42}, "bader_charge_e": -0.19, "bader_charges_e": {"P1": 1.14, "H2": -0.44, "H3": -0.44, "H4": -0.44}, "work_function_eV": {"clean": 4.22, "with_it": 3.67}, "largest_move_of_a_slab_atom_Å": 0.05, "wavenumbers_cm-1": "51 62 123 204 396 402 927 1009 1033 2303 2330 2340", "poses_and_their_eV_above_it_on_the_structures_mesh": [["P to 1 Al", 0.0], ["no bond to the slab", 0.66]], "structure_Å": "P1 0.00 0.00 2.43; H2 1.01 -0.69 3.17; H3 0.08 1.27 3.07; H4 -1.16 -0.54 3.06; Al(s) 0.13 -0.08 -0.01"}, "run_times": ["a search for a fragment's poses with the learned potential PET-MAD (88 atoms): 89 s on 16 vCPUs (AMD EPYC).", "relaxations with a learned potential, and not DFT (88 atoms): 18 s on one shared H100.", "rev-vdW-DF2 relaxation of a slab, 4 runs (84 to 88 atoms): 36 to 377 s each on 16 vCPUs (AMD EPYC, Intel Xeon).", "rev-vdW-DF2 single point on a slab, with a search for lower electronic states, 3 runs (84 to 88 atoms): 25 to 516 s each on 16 vCPUs (AMD EPYC, Intel Xeon).", "r²SCAN+rVV10 single point on a slab, with a search for lower electronic states, 2 runs (84 to 88 atoms): 214 to 353 s each on 16 vCPUs (Intel Xeon).", "optB88-vdW single point on a slab, with a search for lower electronic states, 2 runs (84 to 88 atoms): 37 to 39 s each on 16 vCPUs (AMD EPYC).", "RPBE single point on a slab, with a search for lower electronic states, 2 runs (84 to 88 atoms): 32 to 58 s each on 16 vCPUs (AMD EPYC, Intel Xeon).", "rev-vdW-DF2 force constants of an adsorbate by finite differences in the DFT code (88 atoms): 1,270 s on 16 vCPUs (Intel Xeon)."]}